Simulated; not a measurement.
{"formula": "SrPbO3", "space_group": "Pnma", "property": "elastic stiffness", "method": {"name": "r²SCAN, from the stresses under strains of about 1% with the atoms relaxed, at 0 K", "program": "dft", "known_error": "In our tests of r²SCAN on semiconductors and insulators without moments, the bulk modulus was typically 6% from the measured one (167 crystals), and the shear modulus 4%, mostly too high (57)."}, "notes": ["The constants are the independent ones, in Voigt's notation, with x along a and y in the plane of a and b.", "The first three moduli are a polycrystal's, as Hill's means of Reuss's and Voigt's bounds, and they give the sound speeds and the Debye temperature. The hydrostatic bulk modulus is a single crystal's, in the limit of zero pressure. The minimum conductivity is Cahill's estimate of what vibrations alone would carry in the same solid fully disordered, at high temperature, and isn't the crystal's.", "An elastically stable crystal can still have unstable vibrations.", "The values leave out spin–orbit coupling."], "caution": "The crystal's structure or ground state is in some doubt; see the notes after the results.", "structure": {"cell": {"a": 6.013, "b": 8.355, "c": 5.876}, "sites": [["Sr", "4c", 0.0491, 0.25, 0.4875], ["Pb", "4a", 0, 0, 0], ["O", "4c", 0.4639, 0.25, 0.597], ["O", "8d", 0.2045, 0.5511, 0.7016]], "relaxed_in": "r²SCAN", "starting_structure": "a measured one from the Crystallography Open Database"}, "values": {"bulk_modulus_GPa": 124, "shear_modulus_GPa": 57.1, "young_modulus_GPa": 148, "poisson_ratio": 0.3, "elastically_stable": true, "elastic_constants_GPa": {"C11": 201, "C12": 79.9, "C13": 97.3, "C22": 203, "C23": 85.1, "C33": 188, "C44": 50.9, "C55": 60.5, "C66": 66.4}, "density_g_per_cm3": 7.71, "hydrostatic_bulk_modulus_GPa": 124, "bulk_modulus_bounds_GPa": [124, 124], "shear_modulus_bounds_GPa": [56.6, 57.5], "universal_anisotropy_index": 0.08, "bulk_over_shear_modulus": 2.17, "young_moduli_along_x_y_z_GPa": [143, 156, 129], "linear_compressibilities_along_x_y_z_per_TPa": [2.54, 2.78, 2.74], "longitudinal_sound_speed_km_per_s": 5.09, "transverse_sound_speed_km_per_s": 2.72, "mean_sound_speed_km_per_s": 3.04, "debye_temperature_K": 369, "minimum_lattice_thermal_conductivity_W_per_m_K": 0.97}, "measured": ["Measured: density 7.828 g/cm³ (perovskite, from unit-cell volume).", "Measured: density 7.79 g/cm³ (orthorhombic distorted perovskite)."], "ground_state": {"method": "r²SCAN", "program": "dft", "energy_above_hull_meV_per_atom": 0, "magnetic_order": "none"}, "notes_on_the_results": {"notes": ["The remaining notes are on the crystal's structure and ground state.", "Learned potentials relaxed some other structures of this formula and put them higher, and DFT didn't calculate them, so one may still be lower.", "At its size, the gap in r²SCAN is typically 20 to 40% too narrow, by our tests, and can be under half the real one."]}, "run_times": {"this_property": ["r²SCAN relaxation in a fixed cell for the elastic constants, 4 runs (20 atoms, 72 k-points, 4 steps): 10 to 31 s each on 16 vCPUs, summing to 65 s.", "r²SCAN relaxation in a fixed cell for the elastic constants, 3 runs (20 atoms, 72 k-points): from 14 s (1 step) to 67 s (4 steps) on 4 vCPUs (Intel Xeon), summing to 2.0 min.", "Together these used 25 vCPU-minutes."]}}